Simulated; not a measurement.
{"formula": "Sb4As3Se", "space_group": "Pm", "property": "plasma frequency and Fermi velocity", "method": {"name": "r²SCAN+rVV10", "program": "The DFT code and BoltzTraP2 26.3.1", "known_error": "In our tests on 28 metals, its plasma frequencies missed the measured ones by 13% in the median and were mostly too high, most of all in the magnets Fe and FeSn, at 1.7 and 2.6 times the measured."}, "notes": ["BoltzTraP2 interpolated the bands from 2006 irreducible k-points. The sums over the Fermi surface are at 300 K, without spin–orbit coupling. The plasma frequency is Drude's, unscreened. All electrons are taken to have one mean free path λ, which isn't calculated. Correlations that make electrons heavier are left out."], "values": {"plasma_frequency_eV": 4.56, "rms_fermi_velocity_1e5_m_per_s": 7.47, "resistivity_times_mean_free_path_1e-16_ohm_m2": 19.5, "lowest_plasma_frequency_eV": 3.16, "highest_plasma_frequency_eV": 5.77, "resistivity_times_mean_free_path_along_best_axis_1e-16_ohm_m2": 13.2, "resistivity_times_mean_free_path_along_worst_axis_1e-16_ohm_m2": 35.1}, "structure": {"cell": {"a": 7.256, "b": 4, "c": 7.4, "beta": 107.05}, "sites": [["Sb", "1a", 0, 0, 0], ["Sb", "1a", 0.4799, 0, 0.4805], ["Sb", "1b", 0.0124, 0.5, 0.5008], ["Sb", "1b", 0.5093, 0.5, 0.0069], ["As", "1a", 0.2396, 0, 0.6985], ["As", "1a", 0.7414, 0, 0.2003], ["As", "1b", 0.2497, 0.5, 0.2132], ["Se", "1b", 0.7507, 0.5, 0.705]], "relaxed_in": "r²SCAN+rVV10", "starting_structure": "a calculated one from the Alexandria database"}, "ground_state": {"method": "r²SCAN+rVV10", "program": "dft", "energy_above_hull_meV_per_atom": 76, "magnetic_order": "none"}, "notes_on_the_results": {"notes": ["The plasma frequency is 5.77 eV at 15° from [101], 4.38 along b and 3.16 at 13° from [10−1], with a root mean square of 4.56. On their own k-mesh, these sums have 0.37 states per eV and atom at the Fermi level.", "The resistivity times λ is 13.2 × 10⁻¹⁶ Ω m² at 17° from [101], 20.3 along b and 35.1 at 16° from [10−1], with a harmonic mean of 19.5."]}, "run_times": {"this_property": ["r²SCAN+rVV10 single point with band energies, 7 runs (8 atoms, 240 k-points): from 17 s (bands at 110 k-points) to 92 s (bands at 2,006 k-points) on 16 vCPUs (AMD EPYC), summing to 4.1 min.", "BoltzTraP2, band interpolation and Boltzmann transport, 4 runs (8 atoms, 6 bands): from 9 s (110 irreducible k-points) to 18 s (2,006 irreducible k-points) on 4 vCPUs (AMD EPYC), summing to 48 s.", "Together these used 69 vCPU-minutes."]}}